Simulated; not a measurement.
{"formula": "HoBiBr6", "space_group": "C2", "property": "effective masses", "method": {"name": "r²SCAN+rVV10 without spin–orbit coupling or phonons, as the bare bands' conductivity masses, averaged over each edge's carriers at 300 K", "program": "Our DFT code and BoltzTraP2 26.3.1", "known_error": "Without spin–orbit coupling, masses in compounds of Tl, Pb, Bi, Po or At can be far off, and in our tests on two lead chalcogenides were about four times the measured ones or more."}, "notes": ["The layers lie in the ab plane.", "A carrier's mass is the harmonic mean over directions.", "The distance to the next band is the least at one k-point, among the states within 0.1 eV of the edge.", "Spin–orbit coupling on its heavy atoms can change the masses markedly.", "Real 4f levels, which are left out, can lie within the gap, and then take the place of a band edge.", "Coordinates of k are in the reciprocal axes of the conventional cell.", "The remaining notes are on the crystal's structure and ground state.", "Ho is calculated as trivalent, with its 4f electrons held in the core, so their moment and levels are left out. Its PAW file is pslibrary's, regenerated with an added f projector that was set by agreement with VASP.", "Without spin–orbit coupling, the gap in r²SCAN+rVV10 of a compound of Pb, Bi or Po can be far wider than the real one, as it is in PbTe and Bi₂Te₃.", "With spin–orbit coupling a gap in r²SCAN+rVV10 is usually too narrow, so it needn't be nearer the real one than the gap without.", "The ground state's values with spin–orbit coupling are our DFT code's without it, plus the changes that VASP finds in r²SCAN, since our DFT code can't add it with our PAW files that hold 4f electrons in the core."], "caution": "The crystal's structure or ground state is in some doubt; see the notes after the results.", "values": {"electron_mass_mₑ": 2.4, "electron_masses_by_direction_mₑ": {"at 6° from [101]": 1.4, "along b": 2.9, "at 9° from [10−1]": 4.9}, "electron_mass_within_layers_mₑ": 2.5, "electron_density_of_states_mass_mₑ": 6.4, "effective_density_of_conduction_states_at_300_K_per_cm3": 4.1e+20, "conduction_bottom_at": "zone-boundary point k = (0.5, 0.5, −0.5)", "distance_to_the_next_conduction_band_eV": 0.04, "hole_mass_mₑ": 1.9, "hole_masses_by_direction_mₑ": {"at 5° from the normal to the bc plane": 1.3, "at 5° from c": 2.4, "along b": 2.8}, "hole_mass_within_layers_mₑ": 1.8, "hole_density_of_states_mass_mₑ": 4.7, "effective_density_of_valence_states_at_300_K_per_cm3": 2.6e+20, "valence_top_at": "near k = (0.2, 0.2, 0.21)", "distance_to_the_next_valence_band_eV": 0.19}, "structure": {"cell": {"a": 7.094, "b": 12.276, "c": 6.769, "beta": 110.27}, "sites": [["Ho", "2a", 0, 0, 0], ["Bi", "2a", 0, 0.6673, 0], ["Br", "4c", 0.2394, 0.0025, 0.7504], ["Br", "4c", 0.237, 0.8385, 0.2562], ["Br", "4c", 0.2523, 0.6593, 0.7485]], "relaxed_in": "r²SCAN+rVV10", "starting_structure": "a calculated one from the Open Quantum Materials Database"}, "ground_state": {"method": "r²SCAN+rVV10", "program": "our DFT code", "energy_above_hull_meV_per_atom": 0, "magnetic_order_without_4f_moments": "none"}, "notes_on_the_results": {"notes": ["The remaining notes are on the crystal's structure and ground state.", "The ground state's band edges weren't searched for again with spin–orbit coupling, so its gap with that may be too wide."]}, "run_times": {"this_property": ["Our DFT code, r²SCAN+rVV10 single point with band energies, 5 runs (8 atoms, 36 k-points): from 8 s (bands at 64 k-points) to 17 s (bands at 320 k-points) on 16 vCPUs, summing to 66 s.", "Our DFT code, r²SCAN+rVV10 single point with band energies (8 atoms, 36 k-points, bands at 1 k-point): 11 s on 4 vCPUs (Intel Xeon).", "BoltzTraP2, band interpolation and Boltzmann transport (8 atoms, 5 bands, 588 irreducible k-points): 5 s on 4 vCPUs (Intel Xeon).", "Together these used 19 vCPU-minutes."]}}